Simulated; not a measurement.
{"material": "β-Al₀.₇₅In₀.₂₅GaO₃/β-AlGaO₃ on β-AlGaO₃(010)", "family": "junctions of β-Ga₂O₃'s alloys", "design": {"substrate": "beta-AlGaO3", "face": "010", "first": "beta-Al0.75In0.25GaO3", "second": "beta-AlGaO3"}, "junction": "β-Al₀.₇₅In₀.₂₅GaO₃/β-AlGaO₃ on β-AlGaO₃(010)", "structure": "β-gallia", "substrate": "β-AlGaO₃", "face": "(010)", "method": {"program": "dft", "version": "0.2.0 for most permittivities and relaxations of superlattices", "settings": "PAW at 520 eV. Each layer is relaxed in r²SCAN as a strained bulk crystal. Its band edges are those of a dielectric-dependent hybrid, which is PBE0 with its share of exact exchange set once to the inverse of the layer's electronic permittivity in r²SCAN. r²SCAN adds the shifts from a finer k-mesh and from spin–orbit coupling. The potentials at the atoms of an r²SCAN superlattice line up the two layers, whose middles are held while the interfaces relax, and the barriers are the mean of its two interfaces'."}, "check_against_measurements": {"summary": "The barrier for electrons was compared with 10 measured junctions of β-(Al,Ga)₂O₃ on β-Ga₂O₃ (Bhuiyan et al., 2020, 2021 and 2023; Wakabayashi et al., 2018), each a valence offset from photoemission plus measured gaps, with up to 52% Al, which was rounded to eighths. Its mean error was 0.07 eV in a value and 0.12 eV in a change between two junctions, but nine of the ten come from one laboratory and are uncertain by 0.15 to 0.2 eV, and four are on (100), which isn't offered here since its calculated value depends by up to 0.2 eV on where the alloy's cell is cut. The barrier for holes, on which the type of alignment rests, failed its check, and the face's effect, alloys with In or more Al, other substrates and the gaps are unchecked.", "properties": {"barrier for electrons": {"bar": "met", "least_change_taken_as_resolved": "0.2 eV"}}, "failed": {"barrier for holes": "an error in a change of 0.133 eV, against a bar of 0.06 and 0.125 for predicting no change"}}, "warnings": "An alloy is one small ordered cell, the interfaces are undoped, and the atoms don't vibrate. Whether a layer could be grown, or would relax its strain, separate or take another structure, is untested.", "definitions": "The barrier for electrons is the second layer's conduction edge less the first's, and that for holes is the first's valence edge less the second's. Of the four methods, the last is the result, and the only one that the check against measurements speaks of. The substrate only sets the lattice in the plane. Strain is positive under tension, against a lattice that in an alloy is interpolated linearly between calculated ones.", "barriers_from_the_first_layer_into_the_second_eV": {"r²SCAN": {"electrons": 0.589, "holes": -0.038}, "HSE06": {"electrons": 0.599, "holes": -0.006}, "dielectric-dependent hybrid": {"electrons": 0.654, "holes": 0.087}, "that hybrid with spin–orbit coupling": {"electrons": 0.654, "holes": 0.087}}, "calculated_alignment": "between straddling and staggered, as one barrier is under 0.1 eV", "layers": [{"material": "β-Al₀.₇₅In₀.₂₅GaO₃", "is_an_ordered_model_of_an_alloy": true, "strains_along_the_cell_vectors_in_the_plane_percent": [-1.31, -1.93], "principal_strains_in_the_plane_percent": [-2.28, -1.17], "strain_along_the_growth_percent": 0.59, "mean_bonds_A": {"In–O": 2.115, "Al–O": 1.935, "Ga–O in tetrahedra": 1.833}, "electronic_permittivity_r2scan": 3.47, "share_of_exact_exchange": 0.288, "orbitals_of_the_edges_r2scan": {"valence": {"O 2p": 0.982, "Ga 3d": 0.01}, "conduction": {"O 2s": 0.299, "O 2p": 0.074, "In 5s": 0.145, "Al 3s": 0.12, "Ga 4s": 0.349, "Ga 4p": 0.006}}, "gap_eV": {"r²SCAN": 3.436, "HSE06": 4.547, "dielectric-dependent hybrid": 5.664, "that hybrid with spin–orbit coupling": 5.665}, "structure_before_relaxing_A": {"symbols": ["O", "O", "O", "O", "O", "O", "O", "O", "O", "O", "O", "O", "In", "Al", "Al", "Al", "Ga", "Ga", "Ga", "Ga"], "cell": [[5.714, 0.0, 0.0], [-2.896094, 11.677226, 0.0], [0.0, 0.0, 3.068975]], "positions": [[0.150684, 1.926742, 0.0], [2.715958, 2.02016, 0.0], [0.032035, 5.791904, 0.0], [2.78587, 5.885322, 0.0], [0.101948, 9.657066, 0.0], [2.667221, 9.750483, 0.0], [4.233918, 0.046709, 1.534487], [1.549995, 3.818453, 1.534487], [4.115268, 3.911871, 1.534487], [-1.297363, 7.765355, 1.534487], [1.267911, 7.858773, 1.534487], [-1.416012, 11.630517, 1.534487], [2.935132, 3.970257, 0.0], [-0.117226, 7.706969, 0.0], [1.330821, 1.868356, 1.534487], [1.487085, 9.80887, 1.534487], [4.281982, 1.05095, 0.0], [-1.464076, 10.626275, 0.0], [-0.016029, 4.787663, 1.534487], [2.833934, 6.889563, 1.534487]]}, "structure_after_relaxing_A": {"symbols": ["O", "O", "O", "O", "O", "O", "O", "O", "O", "O", "O", "O", "In", "Al", "Al", "Al", "Ga", "Ga", "Ga", "Ga"], "cell": [[5.714, 0.0, 0.0], [-2.896094, 11.677226, 0.0], [0.0, 0.0, 3.054828]], "positions": [[0.152391, 1.783812, 0.0], [2.619429, 1.845287, 0.0], [0.074913, 5.93064, 0.0], [2.826936, 6.080165, 0.0], [0.120419, 9.660192, 0.0], [2.607488, 9.710445, 0.0], [4.223748, -0.060343, 1.527414], [1.439249, 3.706234, 1.527414], [4.309629, 3.846703, 1.527414], [-1.195314, 7.846161, 1.527414], [1.236474, 7.94341, 1.527414], [-1.474004, 11.595305, 1.527414], [2.935277, 3.984582, 0.0], [-0.07152, 7.783129, 0.0], [1.261403, 1.757128, 1.527414], [1.450511, 9.812253, 1.527414], [4.243989, 0.957786, 0.0], [-1.497385, 10.587284, 0.0], [0.041719, 4.907767, 1.527414], [2.873706, 7.094316, 1.527414]]}}, {"material": "β-AlGaO₃", "is_an_ordered_model_of_an_alloy": true, "strains_along_the_cell_vectors_in_the_plane_percent": [0.0, 0.0], "principal_strains_in_the_plane_percent": [-0.0, 0.0], "strain_along_the_growth_percent": -0.76, "mean_bonds_A": {"Al–O": 1.927, "Ga–O in tetrahedra": 1.84}, "electronic_permittivity_r2scan": 3.34, "share_of_exact_exchange": 0.3, "orbitals_of_the_edges_r2scan": {"valence": {"O 2p": 0.981, "Ga 4p": 0.007}, "conduction": {"O 2s": 0.31, "O 2p": 0.059, "Al 3s": 0.195, "Ga 4s": 0.426, "Ga 4p": 0.009}}, "gap_eV": {"r²SCAN": 3.986, "HSE06": 5.139, "dielectric-dependent hybrid": 6.405, "that hybrid with spin–orbit coupling": 6.405}, "structure_before_relaxing_A": {"symbols": ["O", "O", "O", "O", "O", "O", "O", "O", "O", "O", "O", "O", "Al", "Al", "Al", "Al", "Ga", "Ga", "Ga", "Ga"], "cell": [[5.714, 0.0, 0.0], [-2.896094, 11.677226, 0.0], [0.0, 0.0, 2.974]], "positions": [[0.150684, 1.926742, 0.0], [2.715958, 2.02016, 0.0], [0.032035, 5.791904, 0.0], [2.78587, 5.885322, 0.0], [0.101948, 9.657066, 0.0], [2.667221, 9.750483, 0.0], [4.233918, 0.046709, 1.487], [1.549995, 3.818453, 1.487], [4.115268, 3.911871, 1.487], [-1.297363, 7.765355, 1.487], [1.267911, 7.858773, 1.487], [-1.416012, 11.630517, 1.487], [2.935132, 3.970257, 0.0], [-0.117226, 7.706969, 0.0], [1.330821, 1.868356, 1.487], [1.487085, 9.80887, 1.487], [4.281982, 1.05095, 0.0], [-1.464076, 10.626275, 0.0], [-0.016029, 4.787663, 1.487], [2.833934, 6.889563, 1.487]]}, "structure_after_relaxing_A": {"symbols": ["O", "O", "O", "O", "O", "O", "O", "O", "O", "O", "O", "O", "Al", "Al", "Al", "Al", "Ga", "Ga", "Ga", "Ga"], "cell": [[5.714, 0.0, 0.0], [-2.896094, 11.677226, 0.0], [0.0, 0.0, 2.9515]], "positions": [[0.190541, 1.925384, -0.0], [2.701539, 2.04599, 0.0], [0.028913, 5.857295, -0.0], [2.788993, 5.81993, 0.0], [0.116366, 9.631236, -0.0], [2.627364, 9.751842, -0.0], [4.23704, -0.018682, 1.47575], [1.564414, 3.792623, 1.47575], [4.075411, 3.913229, 1.47575], [-1.257506, 7.763997, 1.47575], [1.253492, 7.884603, 1.47575], [-1.419134, 11.695908, 1.47575], [2.910021, 3.966906, -0.0], [-0.092116, 7.71032, 0.0], [1.355932, 1.871707, 1.47575], [1.461974, 9.805519, 1.47575], [4.291152, 1.06268, 0.0], [-1.473246, 10.614546, -0.0], [-0.025199, 4.775933, 1.47575], [2.843104, 6.901293, 1.47575]]}}], "superlattice": {"thicknesses_A": {"β-Al₀.₇₅In₀.₂₅GaO₃": 10.7, "β-AlGaO₃": 10.3}, "atoms_held": [2, 5, 9, 12, 16, 19, 22, 25, 29, 32, 36, 39, 44, 47, 50, 53, 58, 61, 64, 67, 71, 74, 78, 81, 85, 88, 93, 96, 100, 103, 107, 110, 113, 116, 121, 124, 127, 130, 135, 138], "structure_before_relaxing_A": {"symbols": ["O", "O", "O", "O", "O", "O", "O", "O", "O", "O", "O", "O", "O", "O", "O", "O", "O", "O", "O", "O", "O", "O", "O", "O", "O", "O", "O", "O", "O", "O", "O", "O", "O", "O", "O", "O", "O", "O", "O", "O", "O", "O", "In", "In", "In", "In", "Al", "Al", "Al", "Al", "Al", "Al", "Al", "Al", "Al", "Al", "Ga", "Ga", "Ga", "Ga", "Ga", "Ga", "Ga", "Ga", "Ga", "Ga", "Ga", "Ga", "Ga", "Ga", "O", "O", "O", "O", "O", "O", "O", "O", "O", "O", "O", "O", "O", "O", "O", "O", "O", "O", "O", "O", "O", "O", "O", "O", "O", "O", "O", "O", "O", "O", "O", "O", "O", "O", "O", "O", "O", "O", "O", "O", "O", "O", "Al", "Al", "Al", "Al", "Al", "Al", "Al", "Al", "Al", "Al", "Al", "Al", "Al", "Al", "Ga", "Ga", "Ga", "Ga", "Ga", "Ga", "Ga", "Ga", "Ga", "Ga", "Ga", "Ga", "Ga", "Ga"], "cell": [[5.714, 0.0, 0.0], [-2.896094, 11.677226, 0.0], [0.0, 0.0, 21.022148]], "positions": [[0.152391, 1.783812, 0.0], [0.152391, 1.783812, 3.054828], [0.152391, 1.783812, 6.109656], [0.152391, 1.783812, 9.164484], [2.619429, 1.845287, 3.054828], [2.619429, 1.845287, 6.109656], [2.619429, 1.845287, 9.164484], [0.074913, 5.93064, 0.0], [0.074913, 5.93064, 3.054828], [0.074913, 5.93064, 6.109656], [0.074913, 5.93064, 9.164484], [2.826936, 6.080165, 3.054828], [2.826936, 6.080165, 6.109656], [2.826936, 6.080165, 9.164484], [0.120419, 9.660192, 0.0], [0.120419, 9.660192, 3.054828], [0.120419, 9.660192, 6.109656], [0.120419, 9.660192, 9.164484], [2.607488, 9.710445, 3.054828], [2.607488, 9.710445, 6.109656], [2.607488, 9.710445, 9.164484], [1.327654, 11.616883, 1.527414], [1.327654, 11.616883, 4.582242], [1.327654, 11.616883, 7.63707], [1.439249, 3.706234, 1.527414], [1.439249, 3.706234, 4.582242], [1.439249, 3.706234, 7.63707], [1.439249, 3.706234, 10.691898], [4.309629, 3.846703, 1.527414], [4.309629, 3.846703, 4.582242], [4.309629, 3.846703, 7.63707], [-1.195314, 7.846161, 1.527414], [-1.195314, 7.846161, 4.582242], [-1.195314, 7.846161, 7.63707], [-1.195314, 7.846161, 10.691898], [1.236474, 7.94341, 1.527414], [1.236474, 7.94341, 4.582242], [1.236474, 7.94341, 7.63707], [-1.474004, 11.595305, 1.527414], [-1.474004, 11.595305, 4.582242], [-1.474004, 11.595305, 7.63707], [-1.474004, 11.595305, 10.691898], [2.935277, 3.984582, 0.0], [2.935277, 3.984582, 3.054828], [2.935277, 3.984582, 6.109656], [2.935277, 3.984582, 9.164484], [-0.07152, 7.783129, 3.054828], [-0.07152, 7.783129, 6.109656], [-0.07152, 7.783129, 9.164484], [1.261403, 1.757128, 1.527414], [1.261403, 1.757128, 4.582242], [1.261403, 1.757128, 7.63707], [1.450511, 9.812253, 1.527414], [1.450511, 9.812253, 4.582242], [1.450511, 9.812253, 7.63707], [1.450511, 9.812253, 10.691898], [4.243989, 0.957786, 0.0], [4.243989, 0.957786, 3.054828], [4.243989, 0.957786, 6.109656], [4.243989, 0.957786, 9.164484], [-1.497385, 10.587284, 3.054828], [-1.497385, 10.587284, 6.109656], [-1.497385, 10.587284, 9.164484], [0.041719, 4.907767, 1.527414], [0.041719, 4.907767, 4.582242], [0.041719, 4.907767, 7.63707], [2.873706, 7.094316, 1.527414], [2.873706, 7.094316, 4.582242], [2.873706, 7.094316, 7.63707], [2.873706, 7.094316, 10.691898], [0.190541, 1.925384, 12.167648], [0.190541, 1.925384, 15.119148], [0.190541, 1.925384, 18.070648], [2.701539, 2.04599, 12.167648], [2.701539, 2.04599, 15.119148], [2.701539, 2.04599, 18.070648], [2.701539, 2.04599, 0.0], [0.028913, 5.857295, 12.167648], [0.028913, 5.857295, 15.119148], [0.028913, 5.857295, 18.070648], [2.788993, 5.81993, 12.167648], [2.788993, 5.81993, 15.119148], [2.788993, 5.81993, 18.070648], [2.788993, 5.81993, 0.0], [0.116366, 9.631236, 12.167648], [0.116366, 9.631236, 15.119148], [0.116366, 9.631236, 18.070648], [2.627364, 9.751842, 12.167648], [2.627364, 9.751842, 15.119148], [2.627364, 9.751842, 18.070648], [2.627364, 9.751842, 0.0], [1.340946, 11.658544, 10.691898], [1.340946, 11.658544, 13.643398], [1.340946, 11.658544, 16.594898], [1.340946, 11.658544, 19.546398], [1.564414, 3.792623, 13.643398], [1.564414, 3.792623, 16.594898], [1.564414, 3.792623, 19.546398], [4.075411, 3.913229, 10.691898], [4.075411, 3.913229, 13.643398], [4.075411, 3.913229, 16.594898], [4.075411, 3.913229, 19.546398], [-1.257506, 7.763997, 13.643398], [-1.257506, 7.763997, 16.594898], [-1.257506, 7.763997, 19.546398], [1.253492, 7.884603, 10.691898], [1.253492, 7.884603, 13.643398], [1.253492, 7.884603, 16.594898], [1.253492, 7.884603, 19.546398], [1.47696, 0.018682, 13.643398], [1.47696, 0.018682, 16.594898], [1.47696, 0.018682, 19.546398], [2.910021, 3.966906, 12.167648], [2.910021, 3.966906, 15.119148], [2.910021, 3.966906, 18.070648], [-0.092116, 7.71032, 12.167648], [-0.092116, 7.71032, 15.119148], [-0.092116, 7.71032, 18.070648], [-0.092116, 7.71032, 0.0], [1.355932, 1.871707, 10.691898], [1.355932, 1.871707, 13.643398], [1.355932, 1.871707, 16.594898], [1.355932, 1.871707, 19.546398], [1.461974, 9.805519, 13.643398], [1.461974, 9.805519, 16.594898], [1.461974, 9.805519, 19.546398], [4.291152, 1.06268, 12.167648], [4.291152, 1.06268, 15.119148], [4.291152, 1.06268, 18.070648], [-1.473246, 10.614546, 12.167648], [-1.473246, 10.614546, 15.119148], [-1.473246, 10.614546, 18.070648], [-1.473246, 10.614546, 0.0], [-0.025199, 4.775933, 10.691898], [-0.025199, 4.775933, 13.643398], [-0.025199, 4.775933, 16.594898], [-0.025199, 4.775933, 19.546398], [2.843104, 6.901293, 13.643398], [2.843104, 6.901293, 16.594898], [2.843104, 6.901293, 19.546398]]}, "structure_after_relaxing_A": {"symbols": ["O", "O", "O", "O", "O", "O", "O", "O", "O", "O", "O", "O", "O", "O", "O", "O", "O", "O", "O", "O", "O", "O", "O", "O", "O", "O", "O", "O", "O", "O", "O", "O", "O", "O", "O", "O", "O", "O", "O", "O", "O", "O", "In", "In", "In", "In", "Al", "Al", "Al", "Al", "Al", "Al", "Al", "Al", "Al", "Al", "Ga", "Ga", "Ga", "Ga", "Ga", "Ga", "Ga", "Ga", "Ga", "Ga", "Ga", "Ga", "Ga", "Ga", "O", "O", "O", "O", "O", "O", "O", "O", "O", "O", "O", "O", "O", "O", "O", "O", "O", "O", "O", "O", "O", "O", "O", "O", "O", "O", "O", "O", "O", "O", "O", "O", "O", "O", "O", "O", "O", "O", "O", "O", "O", "O", "Al", "Al", "Al", "Al", "Al", "Al", "Al", "Al", "Al", "Al", "Al", "Al", "Al", "Al", "Ga", "Ga", "Ga", "Ga", "Ga", "Ga", "Ga", "Ga", "Ga", "Ga", "Ga", "Ga", "Ga", "Ga"], "cell": [[5.714, 0.0, 0.0], [-2.896094, 11.677226, 0.0], [0.0, 0.0, 21.022148]], "positions": [[0.158182, 1.851143, 0.023904], [0.15116, 1.798587, 3.065959], [0.152391, 1.783812, 6.109656], [0.157409, 1.846432, 9.164577], [2.618546, 1.850472, 3.070428], [2.619429, 1.845287, 6.109656], [2.633947, 1.865544, 9.157602], [0.038579, 5.885779, 0.0097], [0.071867, 5.927818, 3.059624], [0.074913, 5.93064, 6.109656], [0.039044, 5.879223, 9.1791], [2.825536, 6.074722, 3.070536], [2.826936, 6.080165, 6.109656], [2.802239, 6.057323, 9.120767], [0.118003, 9.651279, 0.026816], [0.121305, 9.664211, 3.062795], [0.120419, 9.660192, 6.109656], [0.116805, 9.646848, 9.165696], [2.610219, 9.704783, 3.064678], [2.607488, 9.710445, 6.109656], [2.610901, 9.726355, 9.143835], [1.330178, 11.623774, 1.552241], [1.327654, 11.616883, 4.582242], [1.327382, 11.619306, 7.63528], [1.458662, 3.711887, 1.528841], [1.439249, 3.706234, 4.582242], [1.457089, 3.710382, 7.650426], [1.511976, 3.750306, 10.798935], [4.318472, 3.822946, 1.521241], [4.309629, 3.846703, 4.582242], [4.306984, 3.836116, 7.653818], [-1.196113, 7.845702, 1.549749], [-1.195314, 7.846161, 4.582242], [-1.193634, 7.839883, 7.634532], [-1.23132, 7.801981, 10.667461], [1.228484, 7.93861, 1.548708], [1.236474, 7.94341, 4.582242], [1.231249, 7.938381, 7.63581], [-1.475411, 11.615489, 1.548764], [-1.474004, 11.595305, 4.582242], [-1.474212, 11.610377, 7.632168], [-1.446542, 11.642663, 10.657874], [2.962906, 3.993162, -0.024306], [2.942513, 3.987933, 3.05075], [2.935277, 3.984582, 6.109656], [2.963483, 3.988987, 9.214848], [-0.069459, 7.780891, 3.063963], [-0.07152, 7.783129, 6.109656], [-0.081377, 7.750447, 9.164992], [1.273195, 1.779353, 1.551061], [1.261403, 1.757128, 4.582242], [1.271651, 1.777048, 7.628536], [1.444688, 9.813587, 1.549638], [1.450511, 9.812253, 4.582242], [1.448604, 9.809291, 7.634346], [1.455233, 9.806238, 10.657087], [4.266197, 0.981854, 0.045233], [4.245171, 0.971747, 3.070554], [4.243989, 0.957786, 6.109656], [4.265093, 0.975048, 9.146591], [-1.497975, 10.586599, 3.061412], [-1.497385, 10.587284, 6.109656], [-1.489342, 10.595391, 9.152503], [0.049548, 4.890514, 1.545334], [0.041719, 4.907767, 4.582242], [0.047169, 4.893626, 7.630996], [2.870933, 7.106857, 1.560236], [2.873706, 7.094316, 4.582242], [2.872233, 7.099073, 7.626449], [2.854115, 6.990412, 10.686925], [0.191332, 1.858394, 12.164388], [0.190541, 1.925384, 15.119148], [0.191152, 1.870877, 18.061987], [2.695604, 2.021177, 12.170834], [2.701539, 2.04599, 15.119148], [2.693065, 2.023534, 18.066449], [2.633785, 1.867837, 0.035703], [0.051519, 5.902828, 12.180018], [0.028913, 5.857295, 15.119148], [0.053415, 5.902111, 18.043147], [2.792885, 5.839893, 12.129833], [2.788993, 5.81993, 15.119148], [2.794143, 5.842443, 18.099784], [2.802203, 6.05936, 0.073418], [0.115901, 9.638409, 12.166197], [0.116366, 9.631236, 15.119148], [0.117411, 9.641338, 18.0584], [2.619161, 9.733746, 12.147354], [2.627364, 9.751842, 15.119148], [2.624167, 9.732271, 18.07784], [2.611466, 9.723635, 0.047772], [1.333796, 11.634545, 10.666564], [1.342062, 11.653115, 13.642379], [1.340946, 11.658544, 16.594898], [1.33665, 11.636825, 19.553127], [1.55989, 3.792277, 13.647776], [1.564414, 3.792623, 16.594898], [1.512692, 3.755583, 19.423694], [4.189158, 3.884465, 10.889083], [4.075203, 3.926588, 13.673093], [4.075411, 3.913229, 16.594898], [4.193797, 3.881118, 19.339742], [-1.261885, 7.76921, 13.640057], [-1.257506, 7.763997, 16.594898], [-1.231682, 7.808632, 19.553063], [1.242399, 7.912217, 10.667243], [1.255509, 7.889854, 13.643511], [1.253492, 7.884603, 16.594898], [1.241407, 7.915257, 19.553341], [1.478385, 0.001131, 13.636009], [1.47696, 0.018682, 16.594898], [1.449797, -0.031536, 19.560237], [2.904619, 3.955858, 12.223676], [2.910021, 3.966906, 15.119148], [2.902741, 3.960276, 18.017196], [-0.088184, 7.740715, 12.166021], [-0.092116, 7.71032, 15.119148], [-0.084898, 7.738896, 18.061214], [-0.080261, 7.754639, 0.025511], [1.31184, 1.810578, 10.66628], [1.350872, 1.850043, 13.63575], [1.355932, 1.871707, 16.594898], [1.315432, 1.812285, 19.551451], [1.461657, 9.807262, 13.641198], [1.461974, 9.805519, 16.594898], [1.455016, 9.810297, 19.561277], [4.276676, 1.039022, 12.149654], [4.291152, 1.06268, 15.119148], [4.278668, 1.051738, 18.078606], [-1.484037, 10.599808, 12.156059], [-1.473246, 10.614546, 15.119148], [-1.481728, 10.60523, 18.063945], [-1.490626, 10.593642, 0.035309], [0.012166, 4.834512, 10.705157], [-0.026974, 4.788305, 13.635971], [-0.025199, 4.775933, 16.594898], [0.012262, 4.835458, 19.513579], [2.841048, 6.899079, 13.634048], [2.843104, 6.901293, 16.594898], [2.854482, 6.998396, 19.533952]]}}, "run_times": ["r²SCAN relaxation of a strained layer in the DFT code, 2 runs (20 atoms): 23 to 61 s each on 16 vCPUs (AMD EPYC).", "r²SCAN bands and permittivity of a strained layer in the DFT code, 2 runs (20 atoms): 113 to 117 s each on 16 vCPUs (AMD EPYC, Intel Xeon).", "r²SCAN, HSE06, dielectric-dependent hybrid and spin–orbit levels of a strained layer in the DFT code, 2 runs (20 atoms): 43 to 224 s each on 16 vCPUs (AMD EPYC, Intel Xeon).", "r²SCAN relaxation of the superlattice (140 atoms): 88 s on 16 vCPUs (AMD EPYC)."]}